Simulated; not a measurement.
{"formula": "Ba3Hf2O7", "space_group": "I4/mmm", "property": "surface energy and band edges", "of": {"face": "(1 1 2)", "termination": "Ba (out of BaO), with O (out of BaO) at 0.69 Å and 2 O at 0.91 Å beneath it as cut"}, "method": {"name": "r²SCAN on a slab, with HSE06 for the band edges that are marked so", "program": "dft", "known_error": "In our tests on ten faces, ionisation energies were on average 0.4 eV off in HSE06 and 0.8 in r²SCAN, and up to 1.1 and 1.7 too low (MgO), and seven faces' affinities 0.3 and 0.4 eV off on average, and up to 0.9 and 1.2; the surface energy is untested."}, "notes": ["The band edges are the crystal's own, and leave out the face's states in the gap.", "The cut isn't flat, but goes round some atoms.", "The cut breaks 27.0 Ba–O (2.87 to 2.95 Å) and 6.0 Hf–O (2.09 Å) bonds per nm², for the two new faces together.", "The slab is bare and stoichiometric. A learned potential (PET-OMat) chose its cut and starting positions, from which r²SCAN relaxed it, with its middle held. A reconstruction may have been missed.", "The values leave out spin–orbit coupling.", "The remaining notes are on the crystal's structure and ground state.", "The gap in r²SCAN is typically 20 to 30% too narrow, by our tests."], "caution": "Some of these results are doubtful; see the notes after them.", "values": {"surface_energy_J_per_m2": 1.48, "ionisation_energy_eV": 4.26, "electron_affinity_eV": 0.07, "ionisation_energy_hse06_eV": 4.9, "electron_affinity_hse06_eV": -0.28, "gap_at_face_eV": 3.28, "filled_surface_states_above_valence_top_eV": 0.13, "empty_surface_states_below_conduction_bottom_eV": 0.78, "tensile_surface_stress_averaged_over_directions_N_per_m": 1.1, "outer_atoms_move_out_from_slab_middle_A": {"Ba": -0.3}}, "structure": {"cell": {"a": 4.174, "c": 21.815}, "sites": [["Ba", "2a", 0, 0, 0], ["Ba", "4e", 0, 0, 0.1861], ["Hf", "4e", 0, 0, 0.4032], ["O", "2b", 0, 0, 0.5], ["O", "4e", 0, 0, 0.3078], ["O", "8g", 0, 0.5, 0.0958]], "relaxed_in": "r²SCAN", "starting_structure": "a calculated one from the Materials Project", "slab": {"atoms": 72, "thickness_A": 17.1, "surface_cell": {"a": 5.9, "b": 11.3, "gamma": 90.0}}}, "ground_state": {"method": "r²SCAN", "program": "dft", "energy_above_hull_meV_per_atom": 0, "magnetic_order": "none"}, "notes_on_the_results": {"notes": ["The lowest of the face's empty states lies only 0.86 eV under the vacuum level, and so may reach well outside the face."]}, "run_times": {"this_property": ["The learned potential PET-OMat, first guess at the structure, which DFT may not use (12 atoms): 6 s on 4 vCPUs (Intel Xeon).", "The learned potential PET-OMat, screening and relaxations of candidate slabs, 3 runs (at most 128 atoms): from 67 s (1 face) to 4.7 min (14 faces) on 16 vCPUs, summing to 8.7 min.", "r²SCAN relaxation in a fixed cell, 2 runs (16 k-points, cell with vacuum): 10 s (12 atoms, 4 steps) and 19 s (24 atoms, 3 steps) on 4 vCPUs.", "r²SCAN relaxation in a fixed cell, 4 runs (cell with vacuum): from 32 s (48 atoms, 6 k-points, 8 steps) to 64 s (72 atoms, 6 k-points, 8 steps) on 16 vCPUs (AMD EPYC), summing to 3.2 min.", "r²SCAN single point, 7 runs: from 6 s (12 atoms, 9 k-points, cell with vacuum) to 41 s (60 atoms, 3 k-points, cell with vacuum) on 4 vCPUs, summing to 2.0 min.", "r²SCAN single point, 5 runs (cell with vacuum): from 15 s (48 atoms, 6 k-points) to 42 s (72 atoms, 8 k-points) on 16 vCPUs (AMD EPYC), summing to 2.3 min.", "r²SCAN single point with band energies, 3 runs (cell with vacuum): from 16 s (24 atoms, 25 k-points, bands at 23 k-points) to 1.8 min (96 atoms, 5 k-points, bands at 15 k-points) on 16 vCPUs (AMD EPYC), summing to 3.6 min.", "r²SCAN single point with band energies, 2 runs (12 atoms, bands at 1 k-point): 7 s (25 k-points) and 8 s (49 k-points) on 4 vCPUs (AMD EPYC).", "HSE06 single point with band energies (12 atoms, 25 k-points, bands at 5 k-points): 12 s on 16 vCPUs (AMD EPYC).", "HSE06 single point, 3 runs (cell with vacuum): from 21 s (12 atoms, 9 k-points) to 1.8 h (48 atoms, 6 k-points) on 16 vCPUs (AMD EPYC), summing to 2.2 h.", "Together these used 40 vCPU-hours.", "These runs were for 3 cuts of its faces together."]}}